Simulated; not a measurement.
{"formula": "LaTi0.125Sc0.875O3", "space_group": "Pnma", "property": "random alloy", "of": {"alloy": "LaTi1-xScxO3", "x": 0.875}, "method": {"name": "r²SCAN+U (U = 1.4 eV on Ti) on a special quasirandom cell of 80 atoms, at 0 K and without the entropy of mixing; the gap is HSE06's without spin–orbit coupling, from that cell's highest filled level to its lowest empty one", "program": "The DFT code, and icet 4.0 for the arrangement", "known_error": "In our tests on seven magnetic oxides of Ti or V, HSE06's gap was 0.9 to 2.2 eV wider than the measured one."}, "notes": ["The gap is that of one small arrangement, whose outermost levels may lie on a few atoms, so it can differ in a larger cell.", "In our tests two codes' mixing energies differed by up to 1.3 meV per atom, which here would be 0.06 eV in the interaction parameter.", "HSE06 can hold up the moments of an open d shell, and open a false gap in a compound that is really a metal, or make a real gap far too wide.", "r²SCAN+U can choose the wrong magnetic order for an end member, or give one to a crystal that really has none.", "The cell holds only 2 Ti atoms, so it is a rough stand-in for a random alloy.", "The distances are means over each shared site's 6 nearest atoms.", "The formation energy is relative to double hcp La, hcp Sc (ferromagnetic in r²SCAN, unlike the real metal; the moments lower that metal by about 40 meV per Sc atom), Ti's fitted energy and O₂'s fitted energy."], "caution": "Some of these results are doubtful; see the notes after them.", "values": {"band_gap_eV": 2.52, "mixing_energy_meV_per_atom": 1.5, "interaction_parameter_eV_per_shared_site": 0.069, "formation_energy_eV_per_atom": -3.877, "net_spin_moment_μB_per_atom": 0.0, "mean_sizes_of_spin_moments_in_atomic_spheres_μB": {"Ti": 0.66}, "density_g_per_cm3": 5.83, "volume_Å3_per_atom": 13.23, "volume_above_vegards_law_percent": 0.0, "mean_nearest_neighbour_distances_Å": {"Ti–O": 2.07, "Sc–O": 2.1}}, "structure": {"cell": {"a": 5.772, "b": 8.076, "c": 5.677}, "sites": [["La", "4c", 0.045, 0.25, 0.4896], [{"Ti": 0.125, "Sc": 0.875}, "4a", 0, 0, 0], ["O", "4c", 0.4709, 0.25, 0.5965], ["O", "8d", 0.2039, 0.551, 0.7048]], "relaxed_in": "r²SCAN+U", "starting_structure": "one between the relaxed LaTiO3 and LaScO3, both begun in the structure of LaTiO3, which is a measured one from the Crystallography Open Database"}, "ground_state": {"method": "r²SCAN+U", "program": "dft", "energy_above_hull_meV_per_atom": 2}, "notes_on_the_results": {"notes": ["The cell's spins were started in the antiferromagnetic order that was found for LaTiO3, with its ions' orbitals filled as in the end members. No other start was tried, so a lower state may exist, and a real alloy's spins may be disordered. The mixing energy is taken from each end member's own lowest state, which for LaScO3 has no moments.", "The search for the arrangement kept half of the Sc atoms on the sites of each direction of spin, as a random alloy has them on average.", "A U can give moments to a compound with one d electron that really has none, as it does the metal SrVO₃, and VO₂, whose ions really pair. An end member here has similarly small moments, so the alloy's values may share that doubt.", "The structure is the supercell's average, in LaTiO3's symmetry, and the atoms lie up to 0.11 Å from its sites. A learned potential took the relaxation's first steps, and DFT finished it."]}, "run_times": {"this_property": ["r²SCAN+U single point, 11 runs (20 atoms): from 8 s (72 k-points, light settings) to 18 s (90 k-points, spin-polarised, light settings) on 4 vCPUs (AMD EPYC), summing to 2.7 min.", "r²SCAN+U single point, 21 runs (spin-polarised): from 9 s (20 atoms, 72 k-points, light settings) to 7.4 min (80 atoms, 48 k-points) on 16 vCPUs, summing to 14 min.", "r²SCAN+U search for the lowest filling of the orbitals, 2 runs (20 atoms, 18 k-points, spin-polarised, light settings): 11 to 94 s each on 4 vCPUs (AMD EPYC).", "r²SCAN+U relaxation, 4 runs (spin-polarised): from 22 s (20 atoms, 36 k-points, 8 steps) to 9.9 min (80 atoms, 12 k-points, 6 steps) on 16 vCPUs, summing to 12 min.", "r²SCAN+U single point with band energies, 4 runs (spin-polarised): from 21 s (20 atoms, 150 k-points, bands at 43 k-points) to 19 min (80 atoms, 48 k-points, bands at 79 k-points) on 16 vCPUs, summing to 35 min.", "The learned potential PET-MAD, first guess at the structure, which DFT may not use (20 atoms): 11 s on 4 vCPUs (AMD EPYC).", "r²SCAN single point, 3 runs (20 atoms): from 16 s (36 k-points, spin-polarised) to 19 s (150 k-points) on 4 vCPUs (AMD EPYC), summing to 52 s.", "r²SCAN relaxation, 2 runs (20 atoms, 5 steps): 16 s (24 k-points) and 17 s (36 k-points) on 4 vCPUs (AMD EPYC).", "r²SCAN single point with band energies, 3 runs (20 atoms, 150 k-points): from 9 s (bands at 19 k-points) to 12 s (bands at 72 k-points) on 16 vCPUs (AMD EPYC), summing to 31 s.", "The learned potential PET-OMat, relaxations of the shaken end members, with the choice of their supercell (80 atoms): 33 s on 4 vCPUs (Intel Xeon).", "icet and the learned potential PET-OMat, search for a special quasirandom structure, and its relaxation to start DFT from, 2 runs (80 atoms): 28 to 31 s each on 4 vCPUs (Intel Xeon).", "HSE06 single point with band energies (80 atoms, 4 k-points, bands at 1 k-point, spin-polarised): 9.8 min on 32 vCPUs (Intel Xeon).", "Together these used 22 vCPU-hours.", "Its runs, timed or not, include those on its pure end members."]}}